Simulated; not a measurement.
{"material": "amorphous SiO₂/largely crystalline HfO₂ with an oxide layer of 50% Ga and 50% Gd", "family": "dipole layers between amorphous silica and largely crystalline hafnia", "design": {"dopant": "Ga", "codopant": "Gd", "share": 50}, "added_cations_1e14_per_cm2": {"Ga": 3.63, "Gd": 3.63}, "method": "Learned potentials made this structure. NEP89 quenched the two films, and PET-MAD relaxed them, and then, with every mass set to 25 u, melted the middle of the stack at 5000 K, held it at 3200 K for 4.5 ps, cooled it to 1400 K in 9 ps and then to 100 K, and relaxed it. r²SCAN in VASP at 420 eV (PAW, Γ point, dipole correction) then relaxed it for up to 12 steps, towards 0.12 eV/Å. Atoms tagged 0 stayed where the potentials put them, and those tagged 2 moved as one body. A threshold shift is the vacuum step of a blank, which is the same stack with a layer of HfO₂, less this stack's. The learned potential is poor for open 4f shells, so it melted Y in place of Gd, and only the DFT relaxation tells the two apart. There Gd is trivalent, with its 4f electrons held in the core, so their levels are left out of the gap. Our DFT code has no PAW file of Eu, Gd or Yb with 4f in the core, so VASP calculated these cells. The undoped ones are our DFT code's.", "check_against_measurements": "This method missed its check: for six elements, differences between mean shifts were 0.32 V off, where 0.25 was allowed and predicting no change gives 0.44. That supports a large change's direction, and not its size. The other quantities are unchecked. No measured shift was compared for Ga. Measured with Gd alone, in other stacks: about −0.35 V from a cap of unknown dose, though +0.11 V without the gate's silicon overlayer (Caraveo-Frescas et al., Applied Physics Letters, 2012).", "limits": "There is no silicon channel, gate metal or fixed charge, and the layer was put at the interface by hand. The potentials have no explicit long-range electrostatics. PET-MAD's energies favour large dipoles more than r²SCAN's do, so it probably exaggerates differences between layers. The slab's free faces can set its gap. The melt's height is fixed by an assumed volume for each oxide, which the added thickness mostly repeats.", "note": "This is one small glass. Its step scatters from glass to glass by 0.6 to 1.2 V, depending on the layer, so only the mean of many is a prediction. A state's shares are of its weight inside VASP's PAW spheres, and another division would give other shares.", "zero_of_the_shifts": "The blank only adds HfO₂ to HfO₂, which should shift nothing, yet its vacuum step lies 0.26 ± 0.05 V from that of the stack with no layer, for an unknown cause. So the zero of these shifts is unsure by about that much, and those from the blank were mostly more negative than the measured ones. This layer's mean shift is negative from the blank and positive from the stack with no layer, so the calculation doesn't show which way it moves a threshold.", "threshold_shift_of_all_cells_V": {"mean": -0.247, "standard_error": 0.072, "cells": 127, "mean_from_the_stack_with_no_layer": 0.017}, "r2SCAN": {"vacuum_step_hafnia_less_silica_eV": -1.605, "slab_gap_eV": 3.903, "highest_filled_state_shares": {"O": 0.86, "Si": 0.0, "Hf": 0.02, "Ga": 0.03, "Gd": 0.09}, "lowest_empty_state_shares": {"O": 0.15, "Si": 0.0, "Hf": 0.85, "Ga": 0.0, "Gd": 0.0}, "threshold_shift_V": -0.256, "largest_force_left_eV_per_angstrom": 0.386, "dopants": {"Ga": {"effective_coordination_number": 4.22, "oxygen_bond_angstrom": 1.87, "share_of_its_oxygens_on_Si": 0.28, "share_of_its_oxygens_on_Hf": 0.56}, "Gd": {"effective_coordination_number": 5.43, "oxygen_bond_angstrom": 2.286, "share_of_its_oxygens_on_Si": 0.16, "share_of_its_oxygens_on_Hf": 0.68}}, "Si_O_Si_bridges": 45, "oxygens_on_one_Si": 6, "O_O_bonds": 0}, "structure_from_the_learned_potentials": {"cell_angstrom": [10.5, 10.5, 29.0], "elements": "O O O O Si O Si O O O O O Si O O Si Si Si O Si Si O O O Si O Si O O Si O O O Si O O O O O Si Si O O Si O O O O O Si Si O O O O O O Si Si O Si O O O Si Si O O Si O O Si O Hf Hf O O O O O O O O O O O O Hf O O Hf Hf O O O Hf Hf O O Hf O Hf Hf O Hf Hf Hf Hf O O Hf O Hf O O O O O O O O O O Hf O O O O Hf Hf Hf Hf O O O O Hf O Hf O O Hf O O Ga Gd O O O Gd O Ga O Ga O O O O O Gd Ga O O Gd", "tags": "01001111001000010100011011110001001000001110110010001011111100011010110121211222221112211222122211121112112111222212111121112122211212222221211111111111111111111111", "positions_angstrom": [[7.958, 3.794, 7.74], [5.925, 8.368, 10.157], [5.118, 6.359, 5.44], [9.864, 5.05, 6.189], [2.967, 9.573, 9.708], [1.004, 2.827, 9.974], [3.275, 4.957, 10.729], [6.576, 2.218, 11.818], [9.252, 0.925, 7.892], [0.346, 1.408, 5.758], [3.562, 4.01, 11.98], [6.62, 9.999, 7.754], [1.799, 3.466, 8.702], [5.679, 4.941, 7.529], [5.818, 0.955, 5.581], [0.772, 6.632, 11.698], [1.825, 1.175, 6.436], [6.598, 8.189, 13.487], [1.164, 7.209, 6.647], [4.845, 2.131, 6.132], [5.746, 4.946, 5.896], [6.305, 3.854, 9.793], [8.625, 2.911, 10.85], [1.703, 10.051, 6.442], [1.112, 1.403, 10.776], [5.309, 7.698, 12.622], [8.295, 6.21, 11.848], [7.304, 4.943, 12.007], [5.318, 7.782, 7.77], [0.31, 5.913, 7.221], [3.46, 8.271, 6.095], [1.441, 1.793, 12.335], [8.858, 8.914, 8.92], [5.643, 9.071, 8.703], [3.369, 8.525, 10.899], [2.117, 8.838, 8.52], [7.311, 4.863, 5.431], [4.976, 3.59, 5.38], [1.847, 2.175, 7.724], [2.095, 8.552, 6.922], [9.431, 7.507, 9.504], [7.097, 1.675, 14.468], [7.786, 0.46, 10.127], [9.296, 1.217, 6.262], [0.162, 7.682, 10.589], [3.184, 4.071, 9.35], [4.357, 10.012, 9.021], [9.771, 6.56, 8.246], [8.265, 6.729, 10.327], [6.4, 3.652, 8.213], [5.002, 7.804, 6.17], [8.697, 2.614, 5.686], [1.301, 7.114, 13.143], [8.28, 0.032, 5.712], [10.304, 0.488, 10.288], [6.762, 9.786, 13.292], [4.4, 6.146, 10.649], [9.099, 0.042, 9.252], [8.005, 1.466, 11.378], [8.735, 10.155, 15.05], [6.719, 10.214, 6.117], [3.318, 1.574, 5.858], [5.481, 2.404, 7.642], [8.742, 0.803, 12.637], [7.847, 0.356, 13.926], [8.514, 4.124, 6.244], [2.308, 0.412, 10.278], [6.064, 8.851, 5.492], [7.144, 3.599, 11.13], [7.9, 7.348, 12.92], [1.253, 4.799, 7.953], [4.757, 7.668, 11.089], [6.078, 2.307, 21.797], [8.426, 9.214, 19.474], [7.543, 2.305, 23.189], [2.132, 0.801, 19.315], [9.964, 3.935, 20.008], [0.825, 5.807, 21.8], [0.826, 9.312, 21.796], [0.828, 2.31, 21.806], [8.801, 9.32, 21.599], [3.589, 7.561, 23.555], [4.189, 5.605, 17.762], [9.675, 9.301, 17.807], [6.764, 5.968, 17.961], [6.396, 4.053, 23.619], [3.552, 9.322, 21.6], [0.538, 0.342, 18.095], [0.91, 3.983, 17.227], [3.588, 4.059, 23.566], [4.965, 7.556, 22.09], [7.548, 5.804, 23.188], [7.247, 7.694, 19.859], [1.151, 7.56, 23.608], [8.804, 2.308, 21.607], [4.959, 0.558, 22.089], [5.803, 4.126, 17.939], [4.85, 0.579, 16.098], [9.9, 0.505, 19.984], [10.21, 0.56, 22.091], [4.673, 0.585, 19.703], [5.837, 0.245, 17.884], [3.301, 9.396, 19.408], [6.401, 7.555, 23.615], [3.422, 5.771, 19.554], [5.553, 2.336, 15.404], [7.548, 9.309, 23.185], [3.375, 2.37, 19.452], [7.324, 0.52, 19.434], [1.289, 0.882, 16.451], [2.298, 5.807, 23.185], [6.075, 9.307, 21.8], [2.296, 2.309, 23.194], [8.835, 4.059, 23.562], [2.278, 3.989, 19.841], [1.144, 0.557, 23.618], [9.637, 5.714, 18.016], [5.518, 4.245, 15.942], [7.116, 9.203, 17.511], [7.75, 3.876, 18.83], [8.835, 0.557, 23.564], [9.8, 7.558, 19.797], [4.884, 4.071, 19.91], [8.224, 6.02, 19.472], [6.392, 0.558, 23.614], [1.619, 6.325, 18.883], [3.586, 0.56, 23.562], [1.147, 4.061, 23.62], [10.213, 7.56, 22.087], [8.545, 2.101, 19.558], [0.328, 7.489, 17.638], [10.212, 4.057, 22.094], [9.553, 1.921, 17.843], [8.802, 5.81, 21.603], [8.84, 7.561, 23.556], [3.555, 5.805, 21.603], [2.297, 9.312, 23.184], [3.553, 2.312, 21.608], [4.96, 4.054, 22.094], [9.481, 7.433, 16.016], [6.076, 5.803, 21.803], [9.422, 3.838, 17.094], [4.184, 7.594, 19.968], [1.65, 8.978, 18.319], [2.406, 3.215, 13.119], [10.366, 5.854, 14.589], [1.8, 5.681, 10.923], [9.865, 5.822, 12.224], [2.854, 9.144, 14.427], [5.345, 7.308, 16.792], [4.458, 9.175, 17.841], [0.796, 4.651, 18.973], [9.074, 4.299, 15.326], [2.557, 7.439, 14.601], [3.646, 2.559, 14.499], [1.427, 6.717, 16.032], [6.466, 2.165, 17.337], [1.58, 4.396, 14.263], [3.922, 2.909, 17.654], [2.837, 0.521, 15.13], [8.249, 8.754, 16.065], [6.664, 7.943, 15.101], [3.96, 6.47, 15.222], [3.008, 4.582, 15.988]]}, "structure_after_r2SCAN": {"cell_angstrom": [10.5, 10.5, 29.0], "elements": "O O O O Si O Si O O O O O Si O O Si Si Si O Si Si O O O Si O Si O O Si O O O Si O O O O O Si Si O O Si O O O O O Si Si O O O O O O Si Si O Si O O O Si Si O O Si O O Si O Hf Hf O O O O O O O O O O O O Hf O O Hf Hf O O O Hf Hf O O Hf O Hf Hf O Hf Hf Hf Hf O O Hf O Hf O O O O O O O O O O Hf O O O O Hf Hf Hf Hf O O O O Hf O Hf O O Hf O O Ga Gd O O O Gd O Ga O Ga O O O O O Gd Ga O O Gd", "tags": "01001111001000010100011011110001001000001110110010001011111100011010110121211222221112211222122211121112112111222212111121112122211212222221211111111111111111111111", "positions_angstrom": [[7.958, 3.794, 7.74], [5.882, 8.336, 10.152], [5.118, 6.359, 5.44], [9.864, 5.05, 6.189], [2.962, 9.574, 9.698], [0.986, 2.804, 9.972], [3.218, 4.909, 10.714], [6.451, 2.122, 11.824], [9.252, 0.925, 7.892], [0.346, 1.408, 5.758], [3.466, 3.946, 11.965], [6.62, 9.999, 7.754], [1.799, 3.466, 8.702], [5.679, 4.941, 7.529], [5.818, 0.955, 5.581], [0.65, 6.52, 11.647], [1.825, 1.175, 6.436], [6.429, 7.956, 13.44], [1.164, 7.209, 6.647], [4.845, 2.131, 6.132], [5.746, 4.946, 5.896], [6.295, 3.777, 9.79], [8.558, 2.798, 10.973], [1.703, 10.051, 6.442], [1.047, 1.348, 10.729], [5.189, 7.46, 12.539], [8.172, 6.135, 11.741], [7.186, 4.882, 11.954], [5.318, 7.782, 7.77], [0.31, 5.913, 7.221], [3.46, 8.271, 6.095], [1.295, 1.632, 12.318], [8.858, 8.914, 8.92], [5.643, 9.071, 8.703], [3.332, 8.508, 10.878], [2.117, 8.838, 8.52], [7.311, 4.863, 5.431], [4.976, 3.59, 5.38], [1.847, 2.175, 7.724], [2.095, 8.552, 6.922], [9.374, 7.493, 9.486], [6.727, 1.361, 14.529], [7.734, 0.408, 10.135], [9.296, 1.217, 6.262], [0.079, 7.632, 10.59], [3.186, 4.022, 9.338], [4.357, 10.012, 9.021], [9.771, 6.56, 8.246], [8.15, 6.735, 10.254], [6.4, 3.652, 8.213], [5.002, 7.804, 6.17], [8.697, 2.614, 5.686], [1.057, 6.984, 13.124], [8.28, 0.032, 5.712], [10.25, 0.442, 10.278], [6.565, 9.551, 13.23], [4.317, 6.094, 10.531], [9.049, 0.033, 9.24], [7.889, 1.353, 11.448], [8.411, 9.866, 15.079], [6.719, 10.214, 6.117], [3.318, 1.574, 5.858], [5.481, 2.404, 7.642], [8.531, 0.647, 12.735], [7.573, 0.122, 13.954], [8.514, 4.124, 6.244], [2.277, 0.403, 10.244], [6.064, 8.851, 5.492], [7.063, 3.49, 11.156], [7.811, 7.192, 12.912], [1.253, 4.799, 7.953], [4.685, 7.594, 11.011], [5.347, 1.829, 21.644], [7.752, 8.748, 19.353], [6.811, 1.827, 23.037], [1.471, 0.374, 19.136], [9.287, 3.446, 19.849], [0.093, 5.33, 21.647], [0.094, 8.834, 21.644], [0.096, 1.833, 21.654], [8.069, 8.843, 21.446], [2.858, 7.083, 23.403], [3.692, 5.218, 17.718], [9.036, 8.861, 17.699], [6.306, 5.418, 17.773], [5.664, 3.575, 23.466], [2.821, 8.844, 21.448], [-0.121, -0.083, 17.963], [0.488, 3.509, 17.028], [2.856, 3.581, 23.414], [4.234, 7.078, 21.937], [6.816, 5.326, 23.036], [6.616, 7.18, 19.652], [0.419, 7.082, 23.456], [8.072, 1.83, 21.455], [4.228, 0.08, 21.936], [5.217, 3.687, 17.966], [4.267, 0.262, 16.048], [9.206, 0.065, 19.829], [9.478, 0.083, 21.939], [3.982, 0.14, 19.599], [5.194, -0.186, 17.811], [2.658, 8.944, 19.272], [5.669, 7.078, 23.462], [2.759, 5.304, 19.425], [5.098, 1.949, 15.399], [6.816, 8.831, 23.033], [2.705, 1.925, 19.316], [6.657, 0.037, 19.356], [0.672, 0.396, 16.312], [1.566, 5.33, 23.033], [5.343, 8.829, 21.647], [1.564, 1.831, 23.041], [8.104, 3.582, 23.41], [1.592, 3.516, 19.691], [0.412, 0.08, 23.465], [9.059, 5.106, 17.817], [5.043, 3.83, 15.939], [6.512, 8.821, 17.392], [6.867, 3.466, 19.21], [8.103, 0.079, 23.411], [9.156, 7.059, 19.621], [4.126, 3.619, 19.817], [7.622, 5.487, 19.324], [5.661, 0.08, 23.462], [0.978, 5.84, 18.739], [2.854, 0.083, 23.41], [0.415, 3.584, 23.468], [9.481, 7.083, 21.934], [7.815, 1.69, 19.383], [-0.253, 7.048, 17.57], [9.48, 3.579, 21.942], [8.912, 1.534, 17.689], [8.071, 5.332, 21.45], [8.108, 7.084, 23.403], [2.823, 5.328, 21.45], [1.565, 8.834, 23.031], [2.821, 1.835, 21.455], [4.228, 3.576, 21.941], [8.969, 7.009, 15.956], [5.345, 5.326, 21.651], [9.078, 3.34, 16.71], [3.496, 7.132, 19.846], [0.99, 8.55, 18.234], [2.23, 3.113, 13.011], [9.988, 5.632, 14.424], [1.737, 5.623, 10.891], [9.73, 5.669, 12.033], [2.663, 8.862, 14.544], [4.939, 6.908, 16.724], [3.879, 8.731, 17.769], [0.125, 4.169, 18.817], [8.817, 3.883, 14.96], [2.201, 7.175, 14.656], [3.286, 2.318, 14.419], [0.984, 6.417, 15.984], [5.949, 1.766, 17.393], [1.268, 4.235, 14.084], [3.372, 2.481, 17.559], [2.181, 0.305, 14.841], [7.835, 8.45, 16.055], [6.331, 7.626, 15.016], [3.587, 6.113, 15.146], [2.612, 4.232, 15.9]]}, "run_times": ["melt and quench of 2 cells with the learned potential PET-MAD, 64 runs (164 atoms): 2,057 to 6,006 s each on 4 vCPUs (AMD EPYC, Intel Xeon).", "r²SCAN relaxation in VASP, 128 runs (164 atoms): 803 to 10,857 s each on 16 vCPUs (AMD EPYC, Intel Xeon).", "HSE06 single point in VASP, 4 runs (164 atoms): 1,574 to 2,315 s each on 16 vCPUs (AMD EPYC, Intel Xeon)."]}